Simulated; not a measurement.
{"formula": "CaHgSiO4·H2O", "space_group": "Cc", "property": "refractive index and optical absorption", "method": {"name": "r²SCAN by independent particles, moved to HSE06's gap, without excitons, local fields, phonons or spin–orbit coupling", "program": "dft", "known_error": "In our tests on 54 crystals with direct gaps over 1.2 eV, it missed the refractive index measured below the gap by 3% on average, while Abbe numbers were about a quarter too high, and absorption near the edge was often only half the measured."}, "notes": ["If p, d or f levels of Hg form a band edge, spin–orbit coupling mixes them, which can brighten a weak or forbidden transition, though not one that parity forbids, and can shrink the spread between polarisations.", "The onsets share the error of HSE06's gap. In our tests on 150 semiconductors to which it gave 1 to 4 eV, HSE06 missed the measured gap by 0.3 eV on average, and was up to about 1 eV too narrow in ionic ones.", "The remaining notes are on the crystal's structure and ground state.", "The gap in r²SCAN is typically 20 to 30% too narrow, by our tests."], "structure": {"cell": {"a": 5.125, "b": 17.133, "c": 5.552, "beta": 104.41}, "sites": [["Ca", "4a", 0, 0.0683, 0], ["Hg", "4a", 0.0797, 0.2596, 0.233], ["H", "4a", 0.2882, 0.0787, 0.5715], ["H", "4a", 0.4652, 0.0156, 0.748], ["Si", "4a", 0.161, 0.377, 0.8593], ["O", "4a", 0.2564, 0.4631, 0.8006], ["O", "4a", 0.2656, 0.3184, 0.6645], ["O", "4a", 0.2863, 0.0422, 0.7098], ["O", "4a", 0.3066, 0.3512, 0.1503], ["O", "4a", 0.3368, 0.1307, 0.3098]], "relaxed_in": "r²SCAN", "starting_structure": "a calculated one from the Open Quantum Materials Database"}, "values": {"refractive_index_at_long_wavelengths": 1.77, "electronic_permittivity": 3.14, "refractive_index_at_589_nm": 1.8, "refractive_index_at_589_nm_by_polarisation": {"nearly perpendicular to the ab plane": 1.76, "at 5° from a": 1.8, "along b": 1.86}, "birefringence_at_long_wavelengths": 0.09, "birefringence_at_589_nm": 0.102, "abbe_number": 35, "onset_of_direct_absorption_at_1_per_μm_eV": 4.23, "onset_above_band_gap_eV": 0.44, "onset_of_direct_absorption_at_10_per_μm_eV": 5.04, "direct_absorption_at_589_nm_per_μm": 0, "efficiency_of_an_ideal_solar_cell_0.5_μm_thick_by_direct_absorption_percent": 0.0}, "ground_state": {"method": "r²SCAN", "program": "dft", "energy_above_hull_meV_per_atom": 29, "magnetic_order": "none"}, "notes_on_the_results": {"notes": ["Every transition is moved up by 1.10 eV, which makes the least direct gap 3.97 eV, as in HSE06. The band gap in HSE06 is 3.79 eV, and without phonons nothing is absorbed between the two.", "The transition across r²SCAN's least direct gap, at Γ, is weak: its Kane energy 2|p|²/m is 0.16 eV, as a mean over polarisations. The first transition at that point whose mean Kane energy is 1 eV or more lies 1.02 eV higher.", "Some polarisation reaches 1 per μm at 4.01 eV, and at 4.45 eV all of them do, a spread of 0.44 eV. The first polarisation lies at 41° from a and the last along b, 90° apart.", "Up to 11 eV, the mean ε₂, smoothed by 0.1 eV, has a peak of 1.7 at 5.8 eV."]}, "run_times": {"this_property": ["HSE06 single point with band energies (20 atoms, 48 k-points, bands at 1 k-point): 48 s on 16 vCPUs (Intel Xeon).", "r²SCAN single point with independent-particle optics (20 atoms, 80 k-points, 40-point k-mesh for the optics, 130 bands, k·p interpolation between the k-points): 2.5 min on 4 vCPUs (Intel Xeon).", "r²SCAN single point with independent-particle optics (20 atoms, 80 k-points, 1 k-point for the optics, 40 empty bands): 81 s on 4 vCPUs (Intel Xeon).", "Together these used 28 vCPU-minutes."]}}